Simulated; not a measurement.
{"formula": "Cr2ZrTaO8", "space_group": "Cmmm", "property": "plasma frequency and Fermi velocity", "method": {"name": "r²SCAN+U (U = 1 eV on Cr)", "program": "The DFT code and BoltzTraP2 26.3.1", "known_error": "In our tests on 28 metals, its plasma frequencies missed the measured ones by 13% in the median and were mostly too high, most of all in the magnets Fe and FeSn, at 1.7 and 2.6 times the measured."}, "notes": ["BoltzTraP2 interpolated the bands from 4631 irreducible k-points. The sums over the Fermi surface are at 300 K, without spin–orbit coupling. The plasma frequency is Drude's, unscreened. All electrons are taken to have one mean free path λ, which isn't calculated. Correlations that make electrons heavier are left out.", "These figures depend on the U, and this method can leave a real Mott insulator metallic.", "These are the figures of the magnetic order that is given, and can change much with that order.", "The remaining notes are on the crystal's structure and ground state.", "r²SCAN+U can choose the wrong magnetic order, or give one to a crystal that really has none."], "caution": "The crystal's structure or ground state is in some doubt; see the notes after the results.", "values": {"plasma_frequency_eV": 1.6, "rms_fermi_velocity_1e5_m_per_s": 2.05, "resistivity_times_mean_free_path_1e-16_ohm_m2": 41.2, "lowest_plasma_frequency_eV": 1.47, "highest_plasma_frequency_eV": 1.75, "resistivity_times_mean_free_path_along_best_axis_1e-16_ohm_m2": 34.0, "resistivity_times_mean_free_path_along_worst_axis_1e-16_ohm_m2": 47.4, "spin_polarisation_of_current_percent": 100}, "structure": {"cell": {"a": 6.554, "b": 6.544, "c": 6.169}, "sites": [["Cr", "4k", 0, 0, 0.2503], ["Zr", "2b", 0.5, 0, 0], ["Ta", "2c", 0.5, 0, 0.5], ["O", "4g", 0.1835, 0, 0], ["O", "4h", 0.1935, 0, 0.5], ["O", "8n", 0, 0.2989, 0.2623]], "relaxed_in": "r²SCAN+U (U = 1 eV on Cr)", "starting_structure": "a calculated one from the Alexandria database"}, "ground_state": {"method": "r²SCAN+U", "program": "dft", "energy_above_hull_meV_per_atom": 71, "magnetic_order": "ferromagnetic"}, "notes_on_the_results": {"notes": ["The plasma frequency is 1.75 eV along b, 1.57 along c and 1.47 along a, with a root mean square of 1.60.", "The resistivity times λ is 34.0 × 10⁻¹⁶ Ω m² along b, 44.9 along c and 47.4 along a, with a harmonic mean of 41.2.", "The mean plasma frequency is 1.60 eV for the majority spin and 0.00 eV for the minority spin, which add in squares. In these sums the two spins have 0.26 and 0.00 states per eV and atom. With one relaxation time, the current's spin polarisation is 100%, in favour of the majority spin.", "The remaining notes are on the crystal's structure and ground state.", "The ground state's Fermi level lies about 0.6 eV below a gap of about 1.0 eV, with 1 hole between them for every 12 atoms.", "The crystal comes out as a metal with its U, which suits insulators: a U favours moments, and an order of charges or orbitals that would open a gap can be missed."]}, "run_times": {"this_property": ["r²SCAN+U single point with band energies, 17 runs (12 atoms, 640 k-points, spin-polarised): from 25 s (bands at 320 k-points) to 41 s (bands at 665 k-points) on 16 vCPUs, summing to 9.0 min.", "BoltzTraP2, band interpolation and Boltzmann transport, 4 runs (12 atoms, 5 bands): from 4 s (111 irreducible k-points) to 21 s (1,688 irreducible k-points) on 4 vCPUs (AMD EPYC), summing to 35 s.", "BoltzTraP2, band interpolation and Boltzmann transport (12 atoms, 5 bands, 4,631 irreducible k-points): 2.0 min on 32 vCPUs (AMD EPYC).", "Together these used 3.5 vCPU-hours."]}}